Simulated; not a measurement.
{"formula": "YMoN3", "space_group": "Ama2", "property": "spin–orbit splittings at the band edges", "method": {"name": "r²SCAN with spin–orbit coupling", "program": "dft", "known_error": "In our tests on 11 semiconductors with no atom heavier than tellurium, r²SCAN's split-off energies were typically 5% under the measured ones (in Carrier and Wei, arXiv:cond-mat/0403409), while its gaps are usually too narrow, and its spin splittings have had only one test against measurement (Sakano et al., arXiv:1205.3005)."}, "notes": ["The bands, and so the gap, were made self-consistent with spin–orbit coupling, with no atom moved.", "Coordinates of k are in the reciprocal axes of the conventional cell.", "The remaining notes are on the crystal's structure and ground state.", "The gap in r²SCAN is typically 20 to 30% too narrow, by our tests."], "values": {"r²SCAN_gap_without_the_coupling_eV": 1.26, "r²SCAN_gap_with_the_coupling_eV": 1.26, "valence_top_at": "near k = (0.3, 0, 0)", "conduction_bottom_at": "zone-boundary point k = (0, 1, 0)", "valence_spin_splitting_meV": 9, "conduction_spin_splitting_meV": 0, "conduction_spin_splitting_coefficient_α_eV_Å": "under 0.05"}, "structure": {"cell": {"a": 3.741, "b": 14.45, "c": 5.405}, "sites": [["Y", "4b", 0.25, 0.1676, 0], ["Mo", "4b", 0.25, 0.4114, 0.0508], ["N", "4b", 0.25, 0.0551, 0.6482], ["N", "4b", 0.25, 0.3028, 0.2301], ["N", "4b", 0.25, 0.3852, 0.7298]], "relaxed_in": "r²SCAN", "starting_structure": "a calculated one from the Alexandria database"}, "ground_state": {"method": "r²SCAN", "program": "dft", "energy_above_hull_meV_per_atom": 34, "magnetic_order": "none"}, "notes_on_the_results": {"notes": ["Without the coupling, neither edge is a threefold level that lies clear of the other bands, so no split-off energy is given.", "Spins at the valence edge: the band's two branches lie 8.8 meV apart. The edge is a valley away from the k-points at which time reversal makes them meet, so it has no linear coefficient.", "Spins at the conduction edge: the band's two branches lie within 1 meV of each other. Near the zone-boundary point k = (0, 1, 0) they have no splitting that is linear in k, or one with a coefficient under 0.05 eV Å. The fit gives about 0.011, which is too small to be resolved here.", "The remaining notes are on the crystal's structure and ground state.", "The crystal lies 34 meV per atom above another structure of this formula, one from the Materials Project in space group C2/c."]}, "run_times": {"this_property": ["r²SCAN+SOC single point with band energies (10 atoms, 80 k-points, with a search for the band edges over many further k-points): 22 s on 16 vCPUs (AMD EPYC)."]}}